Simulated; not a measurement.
{"material": "amorphous SiO₂/largely crystalline HfO₂ with an oxide layer of Pm", "family": "dipole layers between amorphous silica and largely crystalline hafnia", "design": {"dopant": "Pm", "codopant": null, "share": 50}, "added_cations_1e14_per_cm2": {"Pm": 7.26}, "method": "Learned potentials made this structure. NEP89 quenched the two films, and PET-MAD relaxed them, and then, with every mass set to 25 u, melted the middle of the stack at 5000 K, held it at 3200 K for 4.5 ps, cooled it to 1400 K in 9 ps and then to 100 K, and relaxed it. r²SCAN in our DFT code at 500 eV (PAW, Γ point, dipole correction) then relaxed it for up to 12 steps, towards 0.12 eV/Å. Atoms tagged 0 stayed where the potentials put them, and those tagged 2 moved as one body. The undoped stacks' and crystalline oxides' values were calculated beforehand in our DFT code, with the same PAW files. A threshold shift is the vacuum step of a blank, which is the same stack with a layer of HfO₂, less this stack's. The learned potential is poor for open 4f shells, so it melted La in place of Pm, and only the DFT relaxation tells the two apart. There Pm is trivalent, with its 4f electrons held in the core, so their levels are left out of the gap.", "check_against_measurements": "This method missed its check: for six elements, differences between mean shifts were 0.32 V off, where 0.25 was allowed and predicting no change gives 0.44. That supports a large change's direction, and not its size. The other quantities are unchecked. No measured shift was compared for Pm.", "limits": "There is no silicon channel, gate metal or fixed charge, and the layer was put at the interface by hand. The potentials have no explicit long-range electrostatics. PET-MAD's energies favour large dipoles more than r²SCAN's do, so it probably exaggerates differences between layers. The slab's free faces can set its gap. The melt's height is fixed by an assumed volume for each oxide, which the added thickness mostly repeats.", "note": "This is one small glass. Its step scatters from glass to glass by 0.6 to 1.2 V, depending on the layer, so only the mean of many is a prediction. A state's shares are as our DFT code divides it among the atoms, and another division would give other shares.", "caution": "Some of these results are doubtful; see the notes after them.", "zero_of_the_shifts": "The blank only adds HfO₂ to HfO₂, which should shift nothing, yet its vacuum step lies 0.26 ± 0.05 V from that of the stack with no layer, for an unknown cause. So the zero of these shifts is unsure by about that much, and those from the blank were mostly more negative than the measured ones.", "threshold_shift_of_all_cells_V": {"mean": -0.532, "standard_error": 0.08, "cells": 127, "mean_from_the_stack_with_no_layer": -0.267}, "r2SCAN": {"vacuum_step_hafnia_less_silica_eV": -0.834, "slab_gap_eV": 3.873, "highest_filled_state_shares": {"O": 0.94, "Si": 0.0, "Hf": 0.04, "Pm": 0.01}, "lowest_empty_state_shares": {"O": 0.59, "Si": 0.07, "Hf": 0.04, "Pm": 0.3}, "threshold_shift_V": -0.117, "largest_force_left_eV_per_angstrom": 0.071, "dopants": {"Pm": {"effective_coordination_number": 5.21, "oxygen_bond_angstrom": 2.354, "share_of_its_oxygens_on_Si": 0.39, "share_of_its_oxygens_on_Hf": 0.79}}, "Si_O_Si_bridges": 40, "oxygens_on_one_Si": 16, "O_O_bonds": 0}, "structure_from_the_learned_potentials": {"cell_angstrom": [10.5, 10.5, 29.0], "elements": "O O O O Si O O Si O O O Si O O Si O O Si O O O O O O O O O O Si O Si O Si O O Si O Si O O O O Si O Si O O Si O O Si Si Si O O Si O O O O O Si Si O Si Si O Si Si Si O O O O O O O O O O Hf Hf Hf Hf Hf O Hf O O Hf Hf O O O O O O O O Hf O O O Hf Hf O Hf O O Hf Hf O Hf O O Hf O O O O O O Hf O O Hf Hf Hf O O Hf Hf Hf O Hf O O O O O O O O O Pm O O O O O O O O O O Pm Pm O O Pm Pm Pm Pm Pm", "tags": "01000010101100001000110010110110011101110110101010101000111111100011011021212121222121112212122222112212122111122221211112211211211122221111122111111111111111111111", "positions_angstrom": [[1.927, 1.31, 7.463], [9.368, 0.926, 11.588], [3.949, 4.829, 5.692], [0.362, 1.265, 5.342], [1.901, 1.433, 5.83], [4.692, 8.739, 5.208], [5.37, 8.075, 11.473], [2.369, 4.428, 5.822], [0.977, 1.373, 13.222], [0.579, 6.617, 7.266], [7.572, 6.984, 12.382], [3.836, 5.881, 12.878], [9.398, 4.539, 7.043], [5.057, 4.369, 7.893], [8.849, 8.543, 5.888], [2.846, 0.21, 5.316], [0.598, 9.52, 12.1], [0.757, 1.27, 8.58], [10.086, 7.746, 5.166], [2.122, 8.178, 5.687], [6.993, 1.387, 10.69], [9.414, 4.051, 11.376], [7.41, 8.107, 5.255], [7.438, 3.297, 8.268], [5.084, 2.3, 9.226], [5.612, 6.641, 6.502], [4.574, 7.803, 9.145], [2.598, 8.635, 10.722], [5.364, 5.053, 6.462], [1.798, 3.276, 15.785], [4.873, 1.489, 13.314], [6.166, 9.104, 7.326], [8.04, 3.655, 6.791], [4.83, 0.005, 13.979], [0.227, 5.069, 9.394], [8.918, 8.52, 9.062], [9.86, 1.13, 7.775], [10.287, 0.34, 12.839], [4.551, 1.367, 11.689], [0.531, 2.536, 9.556], [2.357, 2.89, 5.268], [8.527, 10.077, 9.406], [7.01, 8.038, 11.303], [6.804, 4.389, 5.981], [0.335, 4.113, 15.94], [1.598, 4.3, 7.278], [4.107, 7.219, 13.818], [5.981, 8.136, 6.018], [7.492, 9.542, 11.738], [1.528, 5.65, 5.067], [5.398, 1.2, 10.32], [9.491, 1.085, 6.188], [5.994, 3.644, 8.968], [8.904, 10.156, 5.736], [3.611, 9.394, 7.514], [0.962, 7.053, 5.748], [1.452, 3.855, 11.618], [10.384, 8.285, 9.831], [7.724, 7.703, 9.856], [1.132, 0.038, 9.588], [6.232, 4.405, 10.331], [8.132, 0.233, 10.832], [3.978, 7.702, 10.642], [8.875, 8.168, 7.462], [4.966, 9.235, 8.405], [0.256, 5.11, 7.781], [3.468, 6.325, 11.341], [0.259, 3.841, 10.503], [3.306, 9.262, 5.914], [1.066, 9.232, 10.523], [5.209, 10.269, 9.601], [8.444, 2.309, 5.968], [2.596, 6.474, 23.871], [5.984, 10.194, 17.054], [2.592, 1.225, 23.874], [0.696, 5.541, 16.664], [6.093, 8.914, 23.929], [6.378, 2.037, 13.525], [4.34, 1.264, 21.919], [2.717, 5.092, 13.721], [9.594, 5.103, 22.399], [4.344, 2.518, 23.503], [0.845, 7.766, 23.501], [3.66, 2.187, 16.346], [7.842, 7.767, 23.501], [7.511, 4.121, 18.733], [0.758, 8.52, 20.008], [9.814, 2.404, 19.679], [7.843, 1.267, 21.919], [0.844, 2.516, 23.502], [8.05, 9.463, 19.389], [2.594, 8.915, 23.933], [10.062, 7.584, 15.156], [0.845, 3.988, 22.113], [0.84, 1.266, 21.917], [2.594, 3.666, 23.931], [9.592, 6.471, 23.871], [7.841, 6.516, 21.916], [4.382, 9.216, 18.823], [2.698, 9.738, 17.833], [6.092, 6.473, 23.871], [9.594, 3.662, 23.924], [2.567, 7.704, 20.17], [2.596, 10.353, 22.404], [7.969, 6.01, 19.582], [6.093, 1.224, 23.874], [6.093, 5.103, 22.4], [2.769, 4.309, 20.212], [5.606, 2.563, 19.638], [7.933, 2.584, 19.933], [4.535, 4.265, 19.369], [7.843, 9.24, 22.113], [6.094, 10.353, 22.404], [9.594, 8.911, 23.925], [6.094, 3.665, 23.928], [9.753, 7.541, 17.118], [4.341, 6.514, 21.914], [9.454, 7.624, 19.4], [6.242, 10.207, 20.318], [1.856, 10.282, 19.721], [5.976, 5.42, 20.338], [4.343, 3.988, 22.114], [4.343, 7.765, 23.501], [6.722, 7.817, 19.474], [5.606, 5.848, 15.85], [7.844, 2.518, 23.502], [5.5, 0.697, 18.727], [1.746, 3.238, 13.481], [4.344, 9.238, 22.115], [0.954, 8.541, 17.922], [6.262, 6.581, 14.104], [4.52, 7.542, 20.04], [9.595, 10.353, 22.402], [0.847, 9.239, 22.115], [2.594, 5.102, 22.401], [7.843, 3.989, 22.112], [8.447, 9.064, 17.408], [6.714, 8.33, 14.918], [7.837, 5.256, 14.275], [4.377, 6.305, 18.502], [0.147, 4.302, 14.271], [9.594, 1.221, 23.874], [0.843, 6.514, 21.917], [3.832, 3.9, 17.486], [3.11, 5.874, 16.357], [3.647, 2.347, 14.025], [2.613, 0.326, 16.066], [3.33, 8.264, 16.406], [9.34, 10.453, 14.046], [9.699, 10.013, 20.342], [3.522, 1.246, 18.201], [8.164, 6.301, 17.467], [9.434, 5.047, 20.382], [5.281, 5.148, 12.916], [5.608, 2.197, 16.298], [6.014, 7.896, 17.133], [1.409, 2.328, 19.853], [7.639, 1.005, 18.745], [9.542, 3.374, 16.482], [2.937, 9.333, 14.387], [9.739, 6.338, 13.433], [7.328, 4.073, 16.439], [7.213, 0.109, 15.106], [7.294, 3.808, 12.156]]}, "structure_after_r2SCAN": {"cell_angstrom": [10.5, 10.5, 29.0], "elements": "O O O O Si O O Si O O O Si O O Si O O Si O O O O O O O O O O Si O Si O Si O O Si O Si O O O O Si O Si O O Si O O Si Si Si O O Si O O O O O Si Si O Si Si O Si Si Si O O O O O O O O O O Hf Hf Hf Hf Hf O Hf O O Hf Hf O O O O O O O O Hf O O O Hf Hf O Hf O O Hf Hf O Hf O O Hf O O O O O O Hf O O Hf Hf Hf O O Hf Hf Hf O Hf O O O O O O O O O Pm O O O O O O O O O O Pm Pm O O Pm Pm Pm Pm Pm", "tags": "01000010101100001000110010110110011101110110101010101000111111100011011021212121222121112212122222112212122111122221211112211211211122221111122111111111111111111111", "positions_angstrom": [[1.927, 1.31, 7.463], [9.391, 0.876, 11.614], [3.949, 4.829, 5.692], [0.362, 1.265, 5.342], [1.901, 1.433, 5.83], [4.692, 8.739, 5.208], [5.418, 7.986, 11.369], [2.369, 4.428, 5.822], [1.042, 1.28, 13.117], [0.579, 6.617, 7.266], [7.654, 6.885, 12.271], [3.956, 5.662, 12.704], [9.398, 4.539, 7.043], [5.057, 4.369, 7.893], [8.849, 8.543, 5.888], [2.846, 0.21, 5.316], [0.636, 9.45, 12.029], [0.757, 1.27, 8.58], [10.086, 7.746, 5.166], [2.122, 8.178, 5.687], [7.064, 1.358, 10.646], [9.45, 4.052, 11.379], [7.41, 8.107, 5.255], [7.438, 3.297, 8.268], [5.118, 2.257, 9.183], [5.612, 6.641, 6.502], [4.587, 7.766, 9.066], [2.636, 8.543, 10.685], [5.364, 5.053, 6.462], [1.831, 2.994, 15.614], [5.058, 1.354, 13.294], [6.166, 9.104, 7.326], [8.04, 3.655, 6.791], [5.075, -0.173, 13.844], [0.239, 5.059, 9.39], [8.961, 8.5, 9.05], [9.86, 1.13, 7.775], [10.347, 0.232, 12.822], [4.681, 1.358, 11.678], [0.509, 2.516, 9.555], [2.357, 2.89, 5.268], [8.591, 10.053, 9.406], [7.054, 7.969, 11.249], [6.804, 4.389, 5.981], [0.391, 3.87, 15.752], [1.598, 4.3, 7.278], [4.299, 7.007, 13.584], [5.981, 8.136, 6.018], [7.506, 9.482, 11.708], [1.528, 5.65, 5.067], [5.464, 1.174, 10.284], [9.491, 1.085, 6.188], [5.994, 3.63, 8.957], [8.904, 10.156, 5.736], [3.611, 9.394, 7.514], [0.962, 7.053, 5.748], [1.509, 3.83, 11.562], [10.441, 8.239, 9.764], [7.761, 7.673, 9.798], [1.168, 0.013, 9.555], [6.265, 4.362, 10.314], [8.18, 0.178, 10.836], [4.016, 7.6, 10.563], [8.875, 8.168, 7.462], [4.966, 9.235, 8.405], [0.256, 5.11, 7.781], [3.525, 6.183, 11.2], [0.289, 3.825, 10.494], [3.306, 9.262, 5.914], [1.113, 9.186, 10.472], [5.235, 10.231, 9.615], [8.444, 2.309, 5.968], [2.733, 5.901, 23.518], [6.176, 9.755, 16.92], [2.729, 0.652, 23.521], [0.801, 5.253, 16.542], [6.231, 8.341, 23.577], [6.54, 1.952, 13.54], [4.478, 0.691, 21.567], [2.9, 4.899, 13.649], [9.732, 4.53, 22.047], [4.481, 1.945, 23.151], [0.982, 7.193, 23.148], [3.744, 1.842, 16.183], [7.98, 7.194, 23.148], [7.59, 3.682, 18.269], [0.865, 7.979, 19.66], [10.079, 1.862, 19.151], [7.98, 0.694, 21.566], [0.981, 1.943, 23.149], [8.141, 9.118, 19.014], [2.732, 8.342, 23.58], [10.143, 7.161, 14.838], [0.983, 3.415, 21.76], [0.977, 0.693, 21.565], [2.732, 3.093, 23.578], [9.73, 5.898, 23.519], [7.978, 5.944, 21.564], [4.483, 8.79, 18.546], [2.814, 9.332, 17.591], [6.229, 5.9, 23.519], [9.731, 3.089, 23.572], [2.695, 7.217, 19.873], [2.734, 9.78, 22.052], [8.077, 5.551, 19.165], [6.231, 0.652, 23.521], [6.231, 4.53, 22.048], [2.889, 3.773, 19.896], [5.748, 2.195, 19.389], [8.281, 2.33, 19.577], [4.677, 3.84, 19.077], [7.981, 8.667, 21.761], [6.231, 9.78, 22.051], [9.732, 8.338, 23.572], [6.232, 3.092, 23.575], [9.879, 7.09, 16.779], [4.479, 5.942, 21.562], [9.672, 6.972, 19.033], [6.335, 9.724, 19.994], [2.027, 9.794, 19.503], [6.161, 4.931, 19.998], [4.481, 3.415, 21.761], [4.481, 7.192, 23.149], [6.886, 7.371, 19.138], [5.672, 5.507, 15.615], [7.982, 1.945, 23.149], [5.638, 0.37, 18.498], [1.878, 3.07, 13.39], [4.481, 8.665, 21.762], [1.091, 8.139, 17.604], [6.363, 6.316, 13.927], [4.638, 7.158, 19.764], [9.733, 9.78, 22.049], [0.985, 8.666, 21.762], [2.732, 4.53, 22.048], [7.981, 3.416, 21.76], [8.6, 8.652, 17.099], [6.746, 8.056, 14.754], [7.891, 4.908, 13.959], [4.514, 5.928, 18.212], [0.298, 4.163, 14.101], [9.732, 0.648, 23.521], [0.98, 5.941, 21.564], [3.955, 3.579, 17.193], [3.231, 5.526, 16.197], [3.789, 2.142, 13.989], [2.772, -0.042, 15.852], [3.533, 7.874, 16.162], [9.416, 10.324, 14.029], [9.832, 9.44, 19.986], [3.576, 0.894, 18.037], [8.195, 5.913, 17.058], [9.384, 4.31, 20.007], [5.377, 4.894, 12.718], [5.702, 1.757, 16.221], [6.107, 7.488, 16.93], [1.64, 1.741, 19.61], [7.77, 0.628, 18.521], [9.531, 3.159, 16.137], [3.302, 9.018, 14.234], [9.741, 5.948, 13.096], [7.339, 3.722, 16.057], [7.304, -0.266, 15.023], [7.32, 3.571, 12.044]]}, "notes_on_the_results": {"known_limit": "Where our DFT code holds a lanthanide's 4f shell in the core, it uses pslibrary's PAW files with an added f projector. That projector was set by agreement with VASP, so a repeat in VASP isn't wholly independent. "}, "run_times": ["melt and quench of 2 cells with the learned potential PET-MAD, 64 runs (164 atoms): 2,072 to 5,028 s each on 4 vCPUs (AMD EPYC, Intel Xeon).", "r²SCAN relaxation in our DFT code, 128 runs (164 atoms): 156 to 1,005 s each on 16 vCPUs (AMD EPYC, Intel Xeon).", "HSE06 single point in our DFT code, 4 runs (164 atoms): 430 to 716 s each on 16 vCPUs (AMD EPYC, Intel Xeon)."]}